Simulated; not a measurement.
{"formula": "Y2NiTe", "space_group": "Cmcm", "property": "electric field gradients and quadrupole couplings", "method": {"name": "r²SCAN", "program": "our DFT code", "known_error": "In our tests on 74 crystals, 83 quadrupole couplings of various elements lay typically 10% from the measured ones, and within 25% four times in five, though small ones can be far off."}, "notes": ["The gradients are for atoms at rest. Vzz is the tensor's principal value of largest size. A coupling is the size of eQVzz/h, for the isotope's tabulated quadrupole moment Q (Stone, IAEA, INDC(NDS)-0833, 2021). A site's number counts its element's sites in the structure's order.", "Spin–orbit coupling is left out, which can move the gradients at and beside Te. In our tests it moved some heavy elements' by next to nothing, and Bi's in Bi₂Se₃ by over half.", "The gradient at Ni is less sure than the known error says. In our repeats of gradients over 0.3 × 10²¹ V/m² that passed our other checks, our DFT code's and VASP's sizes differed by over a quarter at 17 of 48 sites of Ni and 12 of 44 of Ir, against 4% of all others."], "caution": "Some of these results are doubtful; see the notes after them.", "values": {"sites": {"Y1": {"Vzz_1e21_V_per_m2": 5.72, "asymmetry": 0.55}, "Y2": {"Vzz_1e21_V_per_m2": -0.4, "asymmetry": 0.73}, "Ni": {"Vzz_1e21_V_per_m2": 4.49, "asymmetry": 0.8, "Vzz_axis": "along b (towards a neighbouring Y)", "isotope": "61Ni", "quadrupole_coupling_size_MHz": 17.6, "highest_NQR_line_MHz": 9.68}, "Te": {"Vzz_1e21_V_per_m2": 3.46, "asymmetry": 0.41}}}, "structure": {"cell": {"a": 4.066, "b": 22.39, "c": 4.374}, "sites": [["Y", "4c", 0, 0.0548, 0.25], ["Y", "4c", 0, 0.3445, 0.25], ["Ni", "4c", 0, 0.4683, 0.25], ["Te", "4c", 0, 0.1936, 0.25]], "relaxed_in": "r²SCAN", "starting_structure": "a calculated one from the Alexandria database"}, "ground_state": {"method": "r²SCAN", "program": "our DFT code", "energy_above_hull_meV_per_atom": 76, "magnetic_order": "none"}, "notes_on_the_results": {"notes": ["By Löwdin's projections, Ni's d orbitals hold 8.87 electrons, and dxy + dx²−y² − (dxz + dyz)/2 − dz² is +0.05, with z along the axis of Vzz. These counts move charge from anions to cations, so they compare only between sites with like neighbours, and to about 0.03 electron. A positive imbalance makes Vzz more positive, but uneven p orbitals, which aren't counted, often outweigh it.", "At Y1, Y2 and Te, a coarser mesh of k-points may change the gradient by up to a quarter, or by 0.04 × 10²¹ V/m² where it is small.", "Where the asymmetry is near 1, Vzz's sign and axis say little."]}, "run_times": {"this_property": ["Our DFT code, r²SCAN single point with electric field gradients, 2 runs (8 atoms): 18 s (1,296 k-points) and 30 s (1,920 k-points) on 16 vCPUs (AMD EPYC).", "Our DFT code, r²SCAN single point (8 atoms, 480 k-points): 38 s on 4 vCPUs (AMD EPYC).", "Together these used 15 vCPU-minutes."]}}